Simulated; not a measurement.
{"formula": "Hf3Pt12Sn", "space_group": "P4/mmm", "property": "relaxed structure and formation energy", "method": {"name": "r²SCAN", "program": "our DFT code", "known_error": "On alloys and other crystals with few anions or none in our tests, it missed measured formation enthalpies by 0.05 eV per atom and volumes by 1.5% on average. Its competing phases and elements may have used any of our builds. Put on one zero, their energies agreed within 0.13 meV per atom in nine of ten, but about one magnetic run in fifty ended in another state."}, "notes": ["A learned potential took the relaxation's first steps, and DFT finished it. No distortion of lower symmetry was looked for, except any that an order of spins or orbitals brings, so the crystal may be unstable against one.", "The values with spin–orbit coupling rest on a further run, with no atom moved. All the others leave it out. In our tests on six compounds, our DFT code and VASP differed by 0.01 eV per atom on average in the coupling's effect on the formation energy.", "The hull is built from a list of measured and predicted phases of these elements, in the same method. Most of those were relaxed by a learned potential and then loosely by DFT, which in a few left the potential's cell as it was.", "In our tests the cohesive energies of 22 transition metals missed by 0.4 eV per atom on average, and a compound carries its elements' errors in proportion.", "The states at the Fermi level are averaged over about 0.1 eV.", "A label such as Hf1 counts that element's sites, in the structure's order.", "The formation energy is relative to hcp Hf, fcc Pt and grey Sn.", "Our list of phases has no other structure of this formula, so none was compared.", "r²SCAN puts grey tin, the reference for Sn, about 0.1 eV per atom too far below white tin, the metal (against the real difference in Mehl et al., arXiv:2010.07168). So a metal's formation energy can be about 0.1 eV too high for each Sn atom, as our fit to measured intermetallics also finds, with a wide scatter. That changes its energy above the hull only where elemental Sn is a competing phase."], "structure": {"cell": {"a": 4.009, "c": 16.077}, "sites": [["Hf", "1a", 0, 0, 0], ["Hf", "2g", 0, 0, 0.2495], ["Pt", "1c", 0.5, 0.5, 0], ["Pt", "1d", 0.5, 0.5, 0.5], ["Pt", "2h", 0.5, 0.5, 0.2487], ["Pt", "4i", 0, 0.5, 0.1242], ["Pt", "4i", 0, 0.5, 0.3713], ["Sn", "1b", 0, 0, 0.5]], "relaxed_in": "r²SCAN", "before_relaxation": {"source": "a guess, made by putting other elements into another crystal's structure, and relaxing or resizing it with learned potentials", "space_group": "P4/mmm", "cell": {"a": 4.009, "c": 16.074}, "sites": [["Hf", "1a", 0, 0, 0], ["Hf", "2g", 0, 0, 0.2498], ["Pt", "1c", 0.5, 0.5, 0], ["Pt", "1d", 0.5, 0.5, 0.5], ["Pt", "2h", 0.5, 0.5, 0.2487], ["Pt", "4i", 0, 0.5, 0.1241], ["Pt", "4i", 0, 0.5, 0.3717], ["Sn", "1b", 0, 0, 0.5]]}}, "values": {"formation_energy_eV_per_atom": -0.969, "energy_above_hull_meV_per_atom": 0, "cohesive_energy_eV_per_atom": 6.63, "band_gap_eV": 0.0, "states_at_fermi_level_per_eV_per_atom": 0.13, "unenhanced_sommerfeld_coefficient_mJ_per_K2_per_mol_of_atoms": 0.3, "density_g_per_cm3": 19.25, "volume_Å3_per_atom": 16.15, "magnetic_order": "none", "formation_energy_with_spin_orbit_eV_per_atom": -0.938, "band_gap_with_spin_orbit_eV": 0.0, "states_at_fermi_level_with_spin_orbit_per_eV_per_atom": 0.12, "dimensions_of_bonding": 3, "is_polar": false, "nearest_neighbours_Å": {"Hf–Pt": 2.8, "Pt–Pt": 2.81, "Pt–Sn": 2.83}, "neighbours": {"Hf1 and Hf2": "12 Pt at 2.80 to 2.84 Å [cuboctahedron]", "Pt1, Pt3 and Pt4": "8 Pt at 2.81 to 2.83 Å and 4 Hf at 2.83 to 2.84 Å [cuboctahedron]", "Pt2": "4 Sn at 2.83 Å and 8 Pt at 2.88 Å [cuboctahedron]", "Pt5": "2 Hf at 2.80 Å, 8 Pt (2 at 2.81, 4 at 2.83 and 2 at 2.88 Å) and 2 Sn at 2.88 Å [cuboctahedron]", "Sn": "12 Pt (4 at 2.83 and 8 at 2.88 Å) [cuboctahedron]"}, "lowest_mixture_of_other_formulas": [{"formula": "Hf4Pt15Sn", "space_group": "P4/mmm", "share_of_atoms": 0.833, "formation_energy_eV_per_atom": -1.005, "structure_is_by_analogy": true}, {"formula": "HfPt6Sn", "space_group": "P4/mmm", "share_of_atoms": 0.167, "formation_energy_eV_per_atom": -0.784, "structure_is_from": "Alexandria"}], "energy_above_that_mixture_meV_per_atom": -1}, "notes_on_the_results": {"notes": ["The relaxed crystal is itself among the listed phases, one built by analogy with a form of Hf₃Ni₁₂Sn.", "No lower state came from starting with parallel spins."]}, "run_times": {"relaxation_and_ground_state": ["The learned potential PET-MAD, first guess at the structure, which DFT may not use (16 atoms): 17 s on 4 vCPUs (AMD EPYC).", "Our DFT code, r²SCAN single point, 4 runs (16 atoms): from 20 s (32 k-points, spin-polarised) to 42 s (144 k-points, spin-polarised, light settings) on 4 vCPUs (Intel Xeon), summing to 2.1 min.", "Our DFT code, r²SCAN single point (16 atoms, 864 k-points): 23 s on 16 vCPUs (Intel Xeon).", "Our DFT code, r²SCAN relaxation (16 atoms, 243 k-points, 4 steps): 27 s on 16 vCPUs (Intel Xeon).", "Our DFT code, r²SCAN single point with band energies (16 atoms, 196 k-points, bands at 103 k-points): 29 s on 16 vCPUs (Intel Xeon).", "Our DFT code, r²SCAN single point with density of states (16 atoms, 98 k-points, 784-point k-mesh for the density of states): 26 s on 16 vCPUs (Intel Xeon).", "Our DFT code, r²SCAN+SOC single point with density of states (16 atoms, 98 k-points, 784-point k-mesh for the density of states): 2.1 min on 16 vCPUs (Intel Xeon).", "Together these used 72 vCPU-minutes."]}}